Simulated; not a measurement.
{"formula": "Rb(NH3)2I", "space_group": "C2/c", "property": "orbital make-up of the electronic states", "method": {"name": "r²SCAN+rVV10, with Löwdin's projections of the states", "program": "our DFT code", "known_error": "In our tests on 61 crystals, our DFT code and VASP agreed within 0.05 eV on a centre and 1 point on a share nine times in ten, but another choice of orbitals often changes a share by 10 to 60% of itself, and typically moves a centre by 0.1 eV, or by 0.3 for an early metal's d and 0.7 for a metal's p."}, "notes": ["Our DFT code projects the states on free atoms' orbitals, made orthogonal by Löwdin's method, and our own script averages over energy, so counts and shares are approximate.", "A shell's centre is the mean energy of the middle 80% of its filled states, over all its element's atoms, and its marks are the means around their 10% and 90% points. Its count includes its share of the bonds, so a formally empty shell has one too.", "What a shell has below the lowest energy that is counted, as in the 2s bands of N, O and F, is left out, so its count can be short.", "Energies are from the valence-band top, and states are counted down to −12 eV, or −17 for Rb 4p. A shell may have gaps between its marks, so its centre is a mean and needn't be a level. Weight in a distant band can pull a mark far out, and the centre too.", "The shares of the highest filled and the lowest empty state are means over any states that are degenerate with them. Those within 0.3 eV can differ, since a flatter band nearby can outweigh that state.", "These states are calculated without spin–orbit coupling, which would split I 5p and Rb 4p.", "The remaining notes are on the crystal's structure and ground state.", "The gap in r²SCAN+rVV10 is typically 20 to 30% too narrow, by our tests.", "With spin–orbit coupling a gap in r²SCAN+rVV10 is usually too narrow, so it needn't be nearer the real one than the gap without."], "caution": "Some of these results are doubtful; see the notes after them.", "values": {"filled_shells": {"Rb 4p": {"electrons_per_atom": 6.0, "centre_eV": -9.43, "lower_mark_eV": -9.8, "upper_mark_eV": -9.2}, "N 2p": {"electrons_per_atom": 4.4, "centre_eV": -4.49, "lower_mark_eV": -6.5, "upper_mark_eV": -1.3}, "H 1s": {"electrons_per_atom": 0.5, "centre_eV": -6.27, "lower_mark_eV": -6.6, "upper_mark_eV": -5.4}, "I 5p": {"electrons_per_atom": 5.7, "centre_eV": -0.35, "lower_mark_eV": -0.7, "upper_mark_eV": -0.1}}, "shares_within_0.3_eV_of_the_valence_band_top_percent": {"I 5p": 93, "N 2p": 5, "the rest": 2}, "shares_within_0.3_eV_of_the_conduction_band_bottom_percent": {"H 1s": 27, "N 2p": 2, "I 5p": 2, "the rest": 69}, "shares_of_the_highest_filled_state_percent": {"I 5p": 93, "N 2p": 5, "the rest": 1}, "shares_of_the_lowest_empty_state_percent": {"H 1s": 25, "N 2p": 2, "the rest": 73}}, "structure": {"cell": {"a": 6.649, "b": 14.97, "c": 7.118, "beta": 121.79}, "sites": [["Rb", "4e", 0, 0.0027, 0.25], ["N", "8f", 0.1895, 0.1488, 0.604], ["H", "8f", 0.0672, 0.1975, 0.5672], ["H", "8f", 0.2249, 0.3347, 0.4748], ["H", "8f", 0.1902, 0.3447, 0.231], ["I", "4e", 0, 0.6212, 0.25]], "relaxed_in": "r²SCAN+rVV10", "starting_structure": "a calculated one from the Alexandria database"}, "ground_state": {"method": "r²SCAN+rVV10", "program": "our DFT code", "energy_above_hull_meV_per_atom": 10, "magnetic_order": "none"}, "notes_on_the_results": {"notes": ["The highest energy at which Rb 4p holds most of the states is −9.00 eV, and the next band begins 2.30 eV above that.", "The rest of the states lies in shells that aren't named, such as most elements' outer s, or in no orbital, as between the atoms. At the conduction-band bottom it is so large that the named shells are a poor description. Most metals' empty p shells aren't projected on, so their neighbours' counts and shares take in part of that weight."]}, "run_times": {"this_property": ["Our DFT code, r²SCAN+rVV10 single point with density of states (20 atoms, 100 k-points, 900-point k-mesh for the density of states): 55 s on 16 vCPUs (Intel Xeon)."]}}